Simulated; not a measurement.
{"step": "CCHCHCO* → CCHCHC* + O*", "face": "Rh(111)", "about": "Part of a network of reactions for the thermal atomic layer deposition of Rh on itself. The slab was cut from the crystal at rev-vdW-DF2's lattice (a = 3.811 Å), and is 6.6 Å thick, with its lowest 50% of atoms held. In rev-vdW-DF2's tests of this slab with Cl, CO and an adatom, a finer k-mesh than the energies' moved an energy of adsorption by up to 0.01 eV (0.6%), a wider cell (where the site was the same) by 0.04 eV (2.1%), and more held layers by 0.06 eV (3.0%), where the percentages are of those energies' mean size. The clean slab has no moment in rev-vdW-DF2, but r²SCAN+rVV10 has a magnetic state that is 3 meV an atom lower, which isn't used.", "method": "Plane-wave PAW DFT in our DFT code. rev-vdW-DF2 made the structures and vibrations, from starts that learned potentials proposed, and r²SCAN+rVV10, optB88-vdW and RPBE are single points on those structures. optB88-vdW is close kin to rev-vdW-DF2, so their agreement shows little, and RPBE has no dispersion, so it binds large fragments too weakly. A star marks what is adsorbed. Each fragment is alone in its cell on a clean face, where a film that grows is crowded and rough. Energies are electronic, with no zero-point energy unless they say so. The slab is Rh64, with its lowest 32 atoms held, in a cell of 1.01 nm² by 22.5 Å, with a dipole correction. Its k-mesh is 2×2 shifted for structures and 3×3 shifted for energies, which are extrapolated from a Gaussian smearing of 0.2 eV. Each energy had a search for lower electronic states. rev-vdW-DF2's also tested for a magnet, and the other methods have spin only where it found one. Wavenumbers are with the slab held still, so by the reduced mass the stretch of a bond to one of its atoms is too low, by up to about half where that atom is much the lighter. Reactants and products are each at their lowest found, and apart, from runs that aren't among those timed here. Atoms count as bonded within 1.22 times the sum of their covalent radii plus 0.1 Å, and hollows of different stacking aren't told apart.", "search": "The learned potential PET-MAD began 18 scans and 40 guesses with the bonds half made, and refined the lowest, which it also tried at 24 other places. Another learned potential climbed from 32 copies of the lowest tops. DFT tried 2 of the lowest paths, and a lower one may exist. Moves between sites and conformers are taken to be faster than the step. One calculator jumped between all these structures, which is the likely cause of any warning on its trajectory's energy.", "known_errors": ["Against 15 barriers of small molecules on Ru, Rh, Ir and NiAl, derived from measurements (three are those of functionals that match molecular beams, one of them RPBE), the mean absolute error was 0.41 eV (46% of the mean size) in rev-vdW-DF2, 0.50 (55%) in r²SCAN+rVV10, 0.35 (39%) in optB88-vdW and 0.16 (18%) in RPBE. On average rev-vdW-DF2 put the 7 from the gas 0.56 eV (77%) too low, the 5 splittings on the surface 0.29 eV (31%) too low and the 3 recombinations 0.28 eV (22%) too high. In rev-vdW-DF2, 29 differences between them of over 0.2 eV (0.87 on average) were 58% off, and 86% had the right sign. So rev-vdW-DF2 missed our pass mark (0.2 eV and 25%, with differences under 50% off and 85% right in sign). RPBE met it. Trends between faces are barely tested. No measured case had a halogen, a precursor or a large ligand, or was on Mo or a silicide.", "A random 162 steps were searched again on PET-MAD alone, about three times as hard and from another seed. In rev-vdW-DF2 its top was over 0.1 eV lower (about 14% of a typical barrier) in 24, and that much higher in 11. Only 10 of the lower ones were converged saddles that lead to the products, and those were at most 0.5 eV lower.", "As a test of the program alone, VASP made r²SCAN+rVV10 single points on the same structures for 1099 steps of smaller fragments without spin. Its barriers differed from our DFT code's by a mean 0.004 eV (0.6% of their mean size), and by at most 0.03."], "outcome": "The top is a saddle that was converged on DFT's forces, with a negative curvature along its mode. DFT relaxations from its two sides gave the structures before and after it. Those could stop at 0.05 eV/Å, so either may be a shelf and no true minimum.", "top_above_the_reactants_eV": {"rev-vdW-DF2": 1.73, "r²SCAN+rVV10": 1.87, "optB88-vdW": 1.67, "RPBE": 1.71, "range": "0.20 eV, 11% of their mean size (0.20 eV without RPBE)"}, "reaction_energy_eV": {"rev-vdW-DF2": 0.0, "r²SCAN+rVV10": -0.07, "optB88-vdW": 0.02, "RPBE": 0.1, "range": "0.17 eV, of values near zero (0.09 eV without RPBE)", "signs": "differ, but only by RPBE's"}, "rates": {"about": "By transition-state theory, at kT/h over the highest in free energy of the top and the two sides, with no tunnelling, diffusion or count of equivalent paths. Where two fragments meet, a constant is per site, and is to be multiplied by both coverages. The adsorbate's atoms vibrate harmonically on a rigid slab, with imaginary modes and those under 50 cm⁻¹ raised to that, which understates the entropy of what is loosely bound.", "°C": [200, 300, 400], "forward": {"rev-vdW-DF2_zero_point_change_to_the_top_eV": -0.07, "rev-vdW-DF2_prefactor_over_the_top_at_300_°C_per_s": "1.5e+13", "log10_rate_constant_per_s": {"rev-vdW-DF2": [-4.5, -1.4, 0.9], "r²SCAN+rVV10": [-6.0, -2.6, -0.2], "optB88-vdW": [-3.9, -0.8, 1.3], "RPBE": [-4.3, -1.2, 1.0], "range": [2.1, 1.8, 1.5], "range_without_RPBE": [2.1, 1.8, 1.5]}}, "backward": {"rev-vdW-DF2_zero_point_change_to_the_top_eV": -0.04, "rev-vdW-DF2_prefactor_over_the_top_at_300_°C_per_s": "2.5e+13", "log10_rate_constant_per_s": {"rev-vdW-DF2": [-4.7, -1.5, 0.8], "r²SCAN+rVV10": [-6.9, -3.3, -0.8], "optB88-vdW": [-3.8, -0.7, 1.4], "RPBE": [-3.4, -0.4, 1.7], "range": [3.5, 2.9, 2.5], "range_without_RPBE": [3.1, 2.6, 2.2]}}}, "in_rev-vdW-DF2": {"apart": {"CCHCHCO*": "C to 3 Rh (×2); C to 1 Rh (×2); O to 1 Rh", "CCHCHC*": "C to 3 Rh (×2); C to 1 Rh (×2)", "O*": "O to 3 Rh"}, "along_the_path": {"before": {"eV_against_the_top_on_the_structures_mesh": -1.12, "parting_C6–O7_Å": 1.27, "bonded": "C to 3 Rh; C to 1 Rh; O to 1 Rh"}, "top": {"eV_against_the_top_on_the_structures_mesh": 0.0, "parting_C6–O7_Å": 1.89, "bonded": "C to 3 Rh (×2); O to 2 Rh"}, "after": {"eV_against_the_top_on_the_structures_mesh": -1.54, "parting_C6–O7_Å": 2.98, "bonded": "C to 3 Rh (×2); C to 1 Rh (×2); O to 3 Rh"}}, "at_the_top": {"bonds_to_the_slab_Å": {"C1–Rh(s)": [1.99, 1.99, 2.01], "C6–Rh(s)": [1.97, 2.04, 2.18], "O7–Rh(s)": [1.99, 2.05]}, "own_bonds_Å": {"C1–C2": 1.44, "C2–H3": 1.09, "C2–C4": 1.39, "C4–H5": 1.09, "C4–C6": 1.44}, "bader_charge_e": -1.01, "bader_charges_e": {"C1": -0.33, "C2": 0.0, "H3": 0.07, "C4": 0.02, "H5": 0.08, "C6": -0.16, "O7": -0.69}, "work_function_eV": {"clean": 5.43, "with_it": 4.97}, "d_band_centre_of_the_bonded_atoms_when_clean_eV": -1.77, "largest_move_of_a_slab_atom_Å": 0.18, "wavenumbers_cm-1": "489i 98 185 283 320 349 381 418 475 499 528 705 725 880 1055 1103 1106 1331 1345 3058 3081", "structure_Å": "C1 0.00 0.00 1.28; C2 -0.11 -0.66 2.56; H3 0.30 -0.21 3.47; C4 -0.75 -1.89 2.59; H5 -0.86 -2.47 3.52; C6 -1.20 -2.43 1.34; O7 -1.92 -4.15 1.64; Rh(s) -1.38 -0.69 0.03; Rh(s) 0.00 1.65 0.17; Rh(s) 1.43 -0.70 0.06; Rh(s) -2.76 -3.00 0.16; Rh(s) 0.12 -3.05 0.01; Rh(s) -1.32 -5.32 0.14"}}, "run_times": ["a search for a fragment's poses with the learned potential PET-MAD (71 atoms): 249 s on 16 vCPUs (AMD EPYC).", "a search for a step's saddles with the learned potential PET-MAD (71 atoms): 325 s on 16 vCPUs (AMD EPYC).", "rev-vdW-DF2 search for a saddle and its ends in our DFT code, with the learned potential PET-MAD choosing the steps (71 atoms): 508 s on 16 vCPUs (AMD EPYC).", "rev-vdW-DF2 relaxation of a slab in our DFT code (64 atoms): 27 s on 16 vCPUs (AMD EPYC).", "rev-vdW-DF2 single point on a slab in our DFT code, with a search for lower electronic states, 3 runs (64 to 71 atoms): 21 to 254 s each on 16 vCPUs (AMD EPYC).", "r²SCAN+rVV10 single point on a slab in our DFT code, with a search for lower electronic states, 2 runs (64 to 71 atoms): 103 to 165 s each on 16 vCPUs (AMD EPYC).", "optB88-vdW single point on a slab in our DFT code, with a search for lower electronic states, 2 runs (64 to 71 atoms): 43 to 66 s each on 16 vCPUs (AMD EPYC).", "RPBE single point on a slab in our DFT code, with a search for lower electronic states, 2 runs (64 to 71 atoms): 26 to 35 s each on 16 vCPUs (AMD EPYC).", "searches for saddles and their ends with a learned potential, and not DFT (71 atoms): 17 s on one shared H100.", "rev-vdW-DF2 force constants of an adsorbate by finite differences in our DFT code, 2 runs (71 atoms): 294 to 347 s each on 16 vCPUs (AMD EPYC)."]}